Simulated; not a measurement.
{"series": "the O 1s line of O that is bonded to three Hf at an interface, from that of the amorphous In₂O₃ there, by the stack", "what_changes": "the stack, and the atom's own place and strain", "about": "These values are gathered from the members' own records, and the series may have further members that aren't given here. A pair of members is compared in the methods that have both. The methods disagree on it if two put it in opposite orders, each by more than any stated margin, and it's otherwise too close to tell if one is within that margin. Signs are counted likewise. A percentage is null where the mean size is within the margin. Agreement between methods doesn't show that they're right.", "quantities": [{"quantity": "its shift, in eV", "methods_and_checks": ["XPS binding energies by ΔSCF in VASP 6.6.1, with plane waves to 420 eV and PAW potentials, in the screened hybrid HSE06, the meta-GGA r²SCAN and the GGA PBEsol, each self-consistent. A binding energy is the total energy with one core electron taken from one atom, less the ground state's, with the atoms held. The valence electrons relax about the hole. The hole is spherical and has no spin, and the other core electrons are frozen, so there are no multiplets, spin–orbit splittings, satellites or widths. The structures were relaxed beforehand in our DFT code's HSE06. The runs have the one k-point (¼, ¼, ¼). The electron leaves the cell, and the hole's periodic images are removed by this study's own solution of Komsa and Pasquarello's model, with the layers' calculated optical permittivities. That leaves a lone hole at its nearest interface, with the thick layer on each side going on for ever, and with any layer of under 8.5 Å between them as it is. No layer has free carriers. Each binding energy is calculated as a difference from the same line in a gas, and put on an absolute scale by the measured O 1s at 539.9 eV in H₂O (as given in Huang, J. Chem. Theory Comput., 20, 7990, 2024). A shift uses no measured value. The valence edge of amorphous In₂O₃ is its bulk's, at the layer's middle in the clean stack, in each functional's own bands, and a crystal's includes spin–orbit coupling. Its distance from this cell's last filled level is our DFT code's, with r²SCAN's for PBEsol. A measurement from the Fermi level is higher by that level's height over the edge. Against measurements, this study's HSE06 values (r²SCAN's at metals) were off on average by 0.32 eV (28.4%) in 55 shifts of atoms at interfaces or defects (with the right sign in 50 of the 51 of 0.3 eV or more), 0.33 eV (12.1%) in 16 shifts between layers (with the right sign in 16 of the 16 of 0.3 eV or more) and 0.42 eV (42% of a typical shift of 1 eV) in 38 lines counted from another element's or from a metal's Fermi level. Our marks are 25% with nine right signs in ten for each of the first two groups, and 0.5 eV for the third. By those, the first misses. Without GeO₂'s values, whose miss led us to change Ge's PAW file, the first group was 0.29 eV (26.6%) off, and the first misses. 49 more measured values have no calculated one. A measured peak's assignment to a bonding is itself often inferred, and some were measured on another shell, as Ga's and Ge's 3d. Of the shifts in the first two groups, O's 12 were 0.50 eV (32.1%) off. As a test of the frozen core, HSE06's shifts between gas molecules were set against all-electron ΔSCF in PySCF: O 1s was, on average over 15 shifts, 0.02 eV (1%) off. Each value is one atom's, in one small model, and atoms of one bonding differ by a few tenths of an eV in a glass. The core is frozen but for the hole."], "members": [{"member": "O197 in a stack of amorphous HfO₂ on amorphous In₂O₃, 1.7 Å into the amorphous HfO₂ from interface 1", "HSE06": -0.47, "r²SCAN": -0.43, "PBEsol": -0.38}, {"member": "O228 in a stack of amorphous HfO₂ on amorphous In₂O₃, 1.4 Å into the amorphous HfO₂ from interface 2", "HSE06": 0.2, "r²SCAN": 0.22, "PBEsol": 0.22}], "agreement": {"margin": 0.1, "all methods": {"on_each_member's_sign": {"agree": 2, "disagree": 0}, "on_each_pair's_order": {"agree": 1, "disagree": 0}}, "r²SCAN against HSE06": {"on_each_member's_sign": {"agree": 2, "disagree": 0}, "on_each_pair's_order": {"agree": 1, "disagree": 0}, "mean_difference": 0.03, "mean_absolute_difference_as_percent_of_the_mean_size": 9.0, "mean_absolute_difference_in_changes_between_members_as_percent_of_their_mean_size": 3.0}, "PBEsol against HSE06": {"on_each_member's_sign": {"agree": 2, "disagree": 0}, "on_each_pair's_order": {"agree": 1, "disagree": 0}, "mean_difference": 0.055, "mean_absolute_difference_as_percent_of_the_mean_size": 16.4, "mean_absolute_difference_in_changes_between_members_as_percent_of_their_mean_size": 10.4}}}]}